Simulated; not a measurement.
{"property": "capture of carriers at a defect's level", "host": "wurtzite GaN", "formula": "GaN", "space_group": "P6_3mc", "defect": "Mn on a site of Ga next to P on a site of N", "symbol": "Mn_Ga–P_N", "level": "(+2/+1)", "series": ["Capture at the levels of Mn_Ga–P_N in wurtzite GaN", "Capture at the (+2/+1) level of Mn_Ga in wurtzite GaN, alone and with a neighbouring defect", "Capture at the (+2/+1) level of P_N in wurtzite GaN, alone and with a neighbouring defect"], "method": "Every value is calculated by DFT, and not measured, in our plane-wave PAW DFT code. Each is under its method's name: the screened hybrid HSE06; DD-r²SCAN, which is r²SCAN with a share of 1/ε∞ = 0.184 of unscreened exact exchange; the middle-range hybrid HISS; or plain r²SCAN, whose gap is too narrow. The cell has 156 sites, on r²SCAN's lattice, with one mean-value k-point and smooth cutoffs centred on 480 eV (HSE06 and HISS) and 510 eV (DD-r²SCAN and r²SCAN). Each charge's start came from a search of many sites, shapes and spins in r²SCAN and HSE06, on an earlier build. HSE06 relaxed those starts. To find two states that a downhill path joins, one charge's structure is then given the other charge and relaxed. Each method relaxed both states at those spins, and followed each along the line through the minima, with closed shells kept unpolarised. Lower electronic states were searched for at both minima's structures, and not at the other points. The points take a looser SCF tolerance than the default, which moved a test's energy by under 0.2 meV. Where the carrier leaves its orbital on the defect, the difference of the two curves is extended as a straight line. Levels have Kumagai and Oba's correction (Phys. Rev. B 89, 195205), and count from that method's own band edges. The ions beyond the cell are added, as a second vibration that a point charge displaces, to the relaxation energies, Huang–Rhys factors, light, barriers and cross-sections. Cross-sections follow Alkauskas, Yan and Van de Walle (Phys. Rev. B 90, 075202), on each method's anharmonic curves. All take HSE06's electron–phonon coupling with the bands within 26 meV of the edge, uncorrected for the cell's charge, and a point charge's Sommerfeld factor at HSE06's harmonic mean mass. That analysis is by our own code. There is no spin–orbit coupling, dispersion term, vibrational entropy or narrowing of the gap by vibrations.", "lab_check": {"result": "This kind missed most of the marks that were set before it was compared with measurements. Only its levels passed. The figures are HSE06's, mostly for Si, Ge and GaN, and no gate oxide or silicon nitride was checked.", "levels": "Passed in HSE06 and DD-r²SCAN, and missed in the other two. 55 of 57 were found, and missed by 0.13 eV on average (10% of the gap), and by up to 0.67. DD-r²SCAN's missed by 0.13, HISS's by 0.18 and r²SCAN's by 0.28. Differences within a host missed by 0.14 eV, which is 90% of their mean size, though those over 0.2 eV had the right sign in 93% of pairs. The only three in oxides (Ga₂O₃ and ZnO) were all about 0.4 eV too shallow (34 to 71% of their depth). HSE06's gaps of GaN and AlN are 8% too narrow, and the other hybrids' 5 to 16% too wide. Oxides' gaps may be further off.", "relaxation_energies": "Missed. 20 were too large by 0.17 eV on average (53% of the measured mean), as an offset and not a factor, and the other hybrids' were larger still. In GaN about 0.07 eV of that comes from how the measured ones are defined. Changes within a host were good to 28%, and those over 0.1 eV had the right sign in 96% of pairs. Ten phonon energies were 37% too low, largely as they leave out the ions beyond the cell.", "light": "Missed. All 16 energies were too low, by 0.45 eV on average (17%; DD-r²SCAN's missed by 12% and HISS's by 11%) and by up to 1.3 in ZnO, though changes over 0.2 eV within a host all had the right sign. Ten widths in GaN were within 11% on average, but their order was unreliable.", "cross_sections": "Missed badly. 30 of 44 got a value. The 16 that release under three times their relaxation energy were off by a median factor of 10, and by up to 10⁵. The other 14 were off by a median factor of about 6,000, and by up to 10¹⁰ or more, nearly all too low, as were all 7 at attractive centres.", "barriers": "Missed. The cross-sections' own had a value for only 11, which missed by 0.02 eV on average, or as much as their size. Of the 16 classical barriers on the curves, 8 were under 0.1 eV, and the rest were 0.12 to 2.3 eV. So a high barrier or a small cross-section here doesn't show that the real capture is slow."}, "known_error": "A random sample, of 69 levels of 25 defects, was repeated in HSE06 in a cell about twice as large, at one k-point. In gaps over 2 eV the levels moved by 0.3% of the gap on average, the relaxation energies by 1.5% of their mean and the barriers by 5% of theirs. In narrower gaps those were 1.3%, 7% and 27%, the last mostly in a few cases. Cross-sections typically moved under twofold, but at worst by over 10⁵ (in Ge). By the later, fuller set of those repeats, about one in nine distances between the minima, and one in seven Huang–Rhys factors, moved by 10% or more. Searching 26 crossings in all coordinates changed their barriers by about 20% of their mean, and lowered 5 by over 0.1 eV. In a small cell, VASP's HSE06 repeated 172 sums of the two relaxation energies to 0.3% of their mean in the wider gaps, and to 0.5% in the narrower. In one more it ended in another electronic state, and was 55% higher. A barrier that rests on an extended curve is rough. Searching 61 defects again, with three times the random moves, found a lower state at 7 of their 183 stable charges (4%).", "definitions": "Q is the mass-weighted distance along the straight line from the higher charge's minimum (x = 0) to the lower's (x = 1). A charge's relaxation energy is its energy at the other's structure above its own minimum. Its phonon energy is from the cell's curvature along Q about that minimum, and its Huang–Rhys factor counts the phonons in its relaxation. A barrier on the curves is the least classical energy at which the two states meet, with the carrier at its band's edge. Tunnelling or a crossing off the line can make a real activation energy far lower, and a repulsive centre's field adds to it. Marcus's is (released − λ)²/4λ, for the mean relaxation energy λ, where the two are within twofold. A capture is inverted if it releases more than the final charge's relaxation energy. Light's energies are vertical ones, between the level and that band's edge. They're given where they lie in the gap and both charges keep the carrier on the defect, and don't show that it glows. A width is at half height, for a Gaussian. It takes one vibration along the line for all those in the cell, and so is narrower than they would give wherever soft and stiff ones both take part. A cross-section is for direct capture by many phonons alone, into one final structure, and is the coefficient over √(3kT/m), with the density-of-states mass. It leaves out capture through excited or hydrogen-like states, other vibrations, Auger capture and light, so a real one can be far larger. The carrier is taken to be in its band, though many oxides trap holes by themselves. A host's atom between the sites, with an empty site beside it, has sometimes just swung aside by about 1 Å, with its bonds whole. A small v is a vacancy.", "band_gap_eV": {"HSE06": 3.21, "DD-r²SCAN": 3.69, "HISS": 4.06, "r²SCAN": 2.36}, "level_above_valence_band_eV": {"HSE06": 0.45, "DD-r²SCAN": 0.57, "HISS": 0.44, "r²SCAN": 0.38}, "distance_between_the_minima_u½Å": {"HSE06": 1.65, "DD-r²SCAN": 1.64, "HISS": 1.66, "r²SCAN": 1.55}, "longest_move_of_an_atom_Å": {"HSE06": 0.15, "DD-r²SCAN": 0.14, "HISS": 0.15, "r²SCAN": 0.14}, "part_of_each_relaxation_energy_from_ions_beyond_the_cell_eV": 0.14, "states": [{"charge": 2, "net_spin_μB": 2, "structure_in_HSE06": "One Mn lies 0.40 Å from a 4-fold site of Ga, with 3 N at 1.79 Å and 1 P at 2.17 Å. One P lies on a 4-fold site of N, with 1 Mn at 2.17 Å and 3 Ga at 2.27 Å. Those two atoms are 2.17 Å apart.", "relaxation_energy_eV": {"HSE06": 0.59, "DD-r²SCAN": 0.55, "HISS": 0.59, "r²SCAN": 0.53}, "phonon_energy_meV": {"HSE06": 40, "DD-r²SCAN": 39, "HISS": 41, "r²SCAN": 38}, "Huang_Rhys_factor": {"HSE06": 13.0, "DD-r²SCAN": 12.0, "HISS": 13.0, "r²SCAN": 12.0}}, {"charge": 1, "net_spin_μB": 3, "structure_in_HSE06": "One Mn lies 0.47 Å from a 4-fold site of Ga, with 3 N at 1.88 to 1.89 Å and 1 P at 2.21 Å. One P lies on a 4-fold site of N, with 1 Mn at 2.21 Å and 3 Ga at 2.25 to 2.26 Å. Those two atoms are 2.21 Å apart.", "relaxation_energy_eV": {"HSE06": 0.72, "DD-r²SCAN": 0.71, "HISS": 0.79, "r²SCAN": 0.6}, "phonon_energy_meV": {"HSE06": 41, "DD-r²SCAN": 41, "HISS": 43, "r²SCAN": 40}, "Huang_Rhys_factor": {"HSE06": 16.0, "DD-r²SCAN": 15.0, "HISS": 17.0, "r²SCAN": 13.0}}], "electron_capture": {"reaction": "Mn_Ga–P_N(+2) + e⁻ → Mn_Ga–P_N(+1)", "centre": "attractive", "energy_released_eV": {"HSE06": 2.76, "DD-r²SCAN": 3.12, "HISS": 3.61, "r²SCAN": 1.99}, "barrier_rests_on_an_extended_curve_in": "HSE06, DD-r²SCAN, HISS and r²SCAN", "barrier_on_the_curves_eV": {"HISS": "over 2.5"}, "Marcus's_barrier_eV": {"HSE06": 1.7, "DD-r²SCAN": 2.45, "HISS": "over 2.5", "r²SCAN": 0.9}, "emitted_light_eV": {"HSE06": 2.04, "DD-r²SCAN": 2.41, "HISS": 2.82, "r²SCAN": 1.39}, "its_width_at_0_K_eV": {"HSE06": 0.47, "DD-r²SCAN": 0.47, "HISS": 0.5, "r²SCAN": 0.42}, "absorbed_light_that_frees_the_carrier_eV": {"DD-r²SCAN": 3.67}, "doubts_on_the_cross_section": "In HSE06 the capture releases over three times its relaxation energy, where one vibration gives far too little, and other routes usually take over. An attractive centre often captures much faster through its hydrogen-like states.", "direct_multiphonon_cross_section_at_300_K_cm²": {"HSE06": "under 1e-24", "DD-r²SCAN": "under 1e-24", "HISS": "under 1e-24", "r²SCAN": 8.2e-23}, "in_HSE06": {"coupling_eV_per_u½Å": 0.0018, "coupling_taken_at": "Mn_Ga–P_N(+1)", "Sommerfeld_factor_at_300_K": 15.0}}, "hole_capture": {"reaction": "Mn_Ga–P_N(+1) + h⁺ → Mn_Ga–P_N(+2)", "centre": "repulsive", "energy_released_eV": {"HSE06": 0.45, "DD-r²SCAN": 0.57, "HISS": 0.44, "r²SCAN": 0.38}, "barrier_on_the_curves_eV": {"HSE06": 0.01, "DD-r²SCAN": 0.0, "HISS": 0.01, "r²SCAN": 0.01}, "Marcus's_barrier_eV": {"HSE06": 0.02, "DD-r²SCAN": 0.0, "HISS": 0.02, "r²SCAN": 0.02}, "absorbed_light_that_frees_the_carrier_eV": {"HSE06": 1.17, "DD-r²SCAN": 1.28, "HISS": 1.24, "r²SCAN": 0.98}, "direct_multiphonon_cross_section_at_300_K_cm²": {"HSE06": 2.6e-16, "DD-r²SCAN": 4.3e-16, "HISS": 2.5e-16, "r²SCAN": 2.1e-16}, "its_range_among_the_hybrids_in_decades": 0.2, "in_HSE06": {"coupling_eV_per_u½Å": 0.083, "coupling_taken_at": "Mn_Ga–P_N(+2)", "Sommerfeld_factor_at_300_K": 0.0056, "coefficient_at_300_K_cm³_per_s": 2.7e-09, "cross_section_cm²": {"150 K": 6.3e-17, "450 K": 4.7e-16}, "its_activation_energy_near_300_K_eV": 0.04}}, "agreement_between_methods": {"the_level_lies": {"in the gap's lower half": "HSE06, DD-r²SCAN, HISS and r²SCAN"}, "the_lower_barrier_on_the_curves_is": {"the hole's": "HSE06, DD-r²SCAN, HISS and r²SCAN"}, "the_electron's_capture_is": {"inverted": "HSE06, DD-r²SCAN, HISS and r²SCAN"}, "the_hole's_capture_is": {"not inverted": "HSE06, HISS and r²SCAN", "inverted": "DD-r²SCAN"}, "range_of_λ_among_the_hybrids_as_percent_of_its_mean": 10}, "atoms_in_HSE06": {"orbital_that_takes_the_carrier": "By Löwdin's projections at x = 0.5 and one k-point, which can make like atoms differ, it has 37% on Mn1 (mostly d), 19% on N2 (mostly p), 17% on N1 (mostly p) and 5% on N3 (mostly p), and 3% on the half of the atoms that is furthest from the defect.", "bonds_and_near_distances_that_change_most_Å_from_+2_to_+1": ["N2–Ga6 2.042 → 1.944", "N1–Ga5 2.042 → 1.943", "N3–Mn1 1.793 → 1.886", "N2–Mn1 1.792 → 1.884", "N1–Mn1 1.792 → 1.883", "Ga4–N3 2.040 → 1.981"], "columns": "atom | place at x = 0, in Å from the defect's middle | move to x = 1, in Å | moments at x = 0 and 1, in μB | Bader charges likewise", "nearest_atoms": ["Mn1 | 0.00 0.00 -1.08 | 0.05 0.04 -0.06 | 2.17 3.00 | 1.45 1.44", "P1 | 0.00 0.00 1.08 | 0.01 0.01 -0.01 | -0.07 -0.11 | -0.83 -0.90", "N1 | 1.53 -0.88 -1.36 | 0.07 -0.11 -0.01 | -0.05 0.02 | -1.48 -1.61", "N2 | 0.00 1.77 -1.36 | -0.05 0.14 -0.01 | -0.05 0.03 | -1.48 -1.62", "N3 | -1.53 -0.88 -1.36 | -0.03 -0.03 0.00 | -0.05 -0.05 | -1.48 -1.53", "Ga1 | 0.00 2.09 1.97 | -0.01 -0.01 -0.01 | 0.00 0.00 | 1.55 1.53", "Ga2 | 1.81 -1.04 1.97 | -0.02 0.00 -0.01 | 0.00 0.00 | 1.55 1.53", "Ga3 | -1.81 -1.04 1.97 | 0.02 0.01 -0.02 | 0.00 0.00 | 1.55 1.54", "Ga4 | -1.59 -2.80 -0.66 | 0.01 0.03 -0.01 | 0.01 0.01 | 1.70 1.70", "Ga5 | 1.59 -2.80 -0.66 | 0.02 -0.01 -0.01 | 0.01 0.01 | 1.70 1.70", "Ga6 | -1.63 2.78 -0.66 | 0.01 0.03 -0.01 | 0.01 0.01 | 1.69 1.70"]}, "curves_in_HSE06": {"columns": "x | Q in u½Å | the cell's energy in eV above its own minimum, of Mn_Ga–P_N(+2) | of Mn_Ga–P_N(+1). Brackets mark a point that the curve leaves out, as one charge's electrons are changing their state there or before it, and a dash one that wasn't obtained.", "points": ["-2.07 | -3.43 | 2.608 | –", "-1.55 | -2.56 | 1.410 | –", "-1.04 | -1.72 | 0.614 | –", "-0.53 | -0.88 | 0.155 | (1.206)", "0.00 | 0.00 | 0.000 | 0.578", "0.25 | 0.41 | 0.031 | 0.322", "0.50 | 0.83 | 0.121 | 0.142", "0.75 | 1.24 | 0.261 | 0.035", "1.00 | 1.65 | 0.443 | 0.000", "1.50 | 2.48 | 0.893 | 0.134", "2.06 | 3.40 | (1.513) | 0.589", "2.65 | 4.38 | – | 1.390", "3.28 | 5.42 | – | 2.600"]}, "host_crystal": {"primitive_cell_Å": ["3.1839 0.0000 0.0000", "-1.5920 2.7574 0.0000", "0.0000 0.0000 5.1846"], "supercell_matrix": [[3, -1, 1], [-2, -3, 2], [1, -2, -2]], "nearest_image_Å": 12.6, "means_over_directions_in_r²SCAN": {"optical_permittivity": 5.43, "static_permittivity": 9.95, "mean_longitudinal_optical_phonon_meV": 91}, "masses_of_one_band_and_valley_in_HSE06": {"electron": {"density_of_states": 0.2, "harmonic_mean": 0.2}, "hole": {"density_of_states": 1.4, "harmonic_mean": 0.51}}}, "run_times": ["HSE06 relaxation and search for lower electronic states in our DFT code, 3 runs (156 atoms): 26 to 36 s each on one H100.", "HSE06 in our DFT code: both charges' relaxations, the points of both curves, and the searches for lower electronic states (156 atoms): 257 s on one H100.", "HSE06 relaxation of the perfect supercell, and band edges in the primitive cell, in our DFT code (156 atoms): 19 s on one H200.", "HSE06 electron–phonon couplings with the band edges in our DFT code (156 atoms): 163 s on one H100.", "DD-r²SCAN in our DFT code: both charges' relaxations, the points of both curves, and the searches for lower electronic states (156 atoms): 304 s on one H100.", "DD-r²SCAN relaxation of the perfect supercell, and band edges in the primitive cell, in our DFT code (156 atoms): 17 s on one H200.", "HISS in our DFT code: both charges' relaxations, the points of both curves, and the searches for lower electronic states (156 atoms): 293 s on one H100.", "HISS relaxation of the perfect supercell, and band edges in the primitive cell, in our DFT code (156 atoms): 28 s on one H200.", "r²SCAN in our DFT code: both charges' relaxations, the points of both curves, and the searches for lower electronic states (156 atoms): 1,227 s on 32 vCPUs (Intel Xeon 6975P-C).", "r²SCAN relaxation of the perfect supercell, and band edges in the primitive cell, in our DFT code (156 atoms): 12 s on one H200."]}